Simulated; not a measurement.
{"formula": "CsLiCeTe3", "space_group": "P2_1/m", "property": "effective masses", "method": {"name": "r²SCAN+rVV10 without spin–orbit coupling or phonons, as the bare bands' conductivity masses, averaged over each edge's carriers at 300 K", "program": "The DFT code and BoltzTraP2 26.3.1"}, "notes": ["A carrier's mass is the harmonic mean over directions.", "The distance to the next band is the least at one k-point, among the states within 0.1 eV of the edge.", "A density-of-states mass gives the effective density of states at 300 K, and can lie under the conductivity mass where a band isn't parabolic.", "Spin–orbit coupling on its heavy atoms can change the masses markedly.", "Values are capped at 50 mₑ. A heavier mass is only rough, and the interpolation's noise can make it far too light.", "Coordinates of k are in the reciprocal axes of the conventional cell.", "The remaining notes are on the crystal's structure and ground state.", "r²SCAN leaves the 4f electron of trivalent Ce at the Fermi level, which can make an insulator a metal. A partly filled 4f shell has several states in r²SCAN, and a calculation can end in one that is up to 0.1 eV per atom above the lowest.", "Without spin–orbit coupling, a narrow gap in r²SCAN+rVV10 of a compound of Sb, Te, Hg or Tl can be too wide as well as too narrow.", "With spin–orbit coupling a gap in r²SCAN+rVV10 is usually too narrow, so it needn't be nearer the real one than the gap without."], "caution": "Some of these results are doubtful; see the notes after them.", "structure": {"cell": {"a": 9.892, "b": 4.611, "c": 10.637, "beta": 108.97}, "sites": [["Cs", "2e", 0.2192, 0.25, 0.264], ["Li", "2e", 0.0799, 0.25, 0.5993], ["Ce", "2e", 0.6843, 0.25, 0.1507], ["Te", "2e", 0.1191, 0.25, 0.8728], ["Te", "2e", 0.5271, 0.25, 0.8446], ["Te", "2e", 0.7897, 0.25, 0.4482]], "relaxed_in": "r²SCAN+rVV10", "starting_structure": "a calculated one from the Alexandria database"}, "values": {"electron_mass_mₑ": "over 50", "electron_masses_by_direction_mₑ": {"along b": 31, "normal to the bc plane": "over 50", "along c": "over 50"}, "electron_density_of_states_mass_mₑ": 28, "effective_density_of_conduction_states_at_300_K_per_cm3": 3.7e+21, "conduction_bottom_at": "Γ", "distance_to_the_next_conduction_band_eV": 0.0, "hole_mass_mₑ": 3.4, "hole_masses_by_direction_mₑ": {"along b": 2.3, "along [101]": 2.6, "at 6° from [10−1]": 17}, "hole_density_of_states_mass_mₑ": 4.4, "effective_density_of_valence_states_at_300_K_per_cm3": 2.3e+20, "valence_top_at": "Γ", "distance_to_the_next_valence_band_eV": 0.02}, "ground_state": {"method": "r²SCAN+rVV10", "program": "dft", "energy_above_hull_meV_per_atom": 67, "magnetic_order": "none"}, "notes_on_the_results": {"notes": ["Electrons, whose edge lies at Γ: 31.1 mₑ along b, 2300 normal to the bc plane and 5500 along c, with a harmonic mean of 92. Their density-of-states mass, with all bands and valleys, is 28.1 mₑ. At the edge's own wavevector, the next band lies 0.04 eV higher. Among the states within 0.1 eV of the edge, that vertical distance falls to zero.", "HSE06 puts the conduction bottom at zone-boundary point k = (0, 0.5, 0.5), so the electrons' masses may differ from these.", "With spin–orbit coupling the conduction bottom is at a point near k = (0.5, 0.46, −0.5), so the electrons' masses may differ from these.", "The conduction band may be cerium's 4f, which r²SCAN misplaces.", "The remaining notes are on the crystal's structure and ground state.", "Its Ce comes out tetravalent, with no moment, which is doubtful in a compound without N, O, F or Cl: in our tests Ce was trivalent in all 30 such compounds that had a gap and a measured structure, though most of their formulas ask for that. So the real crystal, if it exists, may have moments on Ce, and then a narrower gap or none, whatever the method's usual error."], "on_the_method": {"known_error": "We have no test on bands as narrow as its electrons' and holes', whose masses depend strongly on the functional, and whose real carriers often hop as small polarons."}}, "run_times": {"this_property": ["r²SCAN+rVV10 single point with band energies, 5 runs (12 atoms, 48 k-points): from 15 s (bands at 39 k-points) to 63 s (bands at 320 k-points) on 16 vCPUs (Intel Xeon), summing to 4.0 min.", "BoltzTraP2, band interpolation and Boltzmann transport (12 atoms, 20 bands, 501 irreducible k-points): 8 s on 4 vCPUs (AMD EPYC).", "Together these used 64 vCPU-minutes."]}}